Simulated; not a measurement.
{"formula": "Mn7(HPO4)4(PO4)2", "space_group": "P-1", "property": "refractive index and optical absorption", "method": {"name": "r²SCAN+U by independent particles, moved to HSE06's gap, without excitons, local fields, phonons or spin–orbit coupling", "program": "dft", "known_error": "We have no test on magnets, and in our tests on 54 other crystals with direct gaps over 1.2 eV, it missed the refractive index measured below the gap by 3% on average."}, "notes": ["In a magnet one shift for all transitions is crude, and those within an ion's own shell, which colour many such crystals, are missing.", "The onsets share the error of HSE06's gap. We have no test on such salts of divalent manganese, and in our tests on ten ionic halides without moments, to which it gave 4 to 6 eV, HSE06 was 1.1 to 2.6 eV narrower than the measured band gap.", "The remaining notes are on the crystal's structure and ground state.", "In our tests on oxides of divalent Mn or Ni, the gap in r²SCAN with a U was mostly too narrow, by up to 1.8 eV.", "r²SCAN+U can choose the wrong magnetic order, or give one to a crystal that really has none."], "caution": "The crystal's structure or ground state is in some doubt; see the notes after the results.", "structure": {"cell": {"a": 6.622, "b": 8.063, "c": 9.748, "alpha": 104.17, "beta": 109.74, "gamma": 101.02}, "sites": [["Mn", "1a", 0, 0, 0], ["Mn", "2i", 0.0514, 0.7149, 0.513], ["Mn", "2i", 0.2815, 0.8163, 0.2821], ["Mn", "2i", 0.3876, 0.454, 0.113], ["H", "2i", 0.1808, 0.8749, 0.8099], ["H", "2i", 0.3703, 0.4217, 0.5548], ["P", "2i", 0.0828, 0.5792, 0.8259], ["P", "2i", 0.2296, 0.1419, 0.7808], ["P", "2i", 0.4157, 0.2336, 0.3759], ["O", "2i", 0.0228, 0.1655, 0.665], ["O", "2i", 0.0481, 0.5445, 0.6554], ["O", "2i", 0.1062, 0.7784, 0.9014], ["O", "2i", 0.1245, 0.5401, 0.1677], ["O", "2i", 0.2105, 0.9339, 0.7322], ["O", "2i", 0.2249, 0.185, 0.9423], ["O", "2i", 0.262, 0.0618, 0.2427], ["O", "2i", 0.2803, 0.2979, 0.476], ["O", "2i", 0.2961, 0.5346, 0.9098], ["O", "2i", 0.3849, 0.8028, 0.512], ["O", "2i", 0.4469, 0.2384, 0.7753], ["O", "2i", 0.4905, 0.3861, 0.3212]], "relaxed_in": "r²SCAN+U (U = 1.7 eV on Mn)", "starting_structure": "a measured one from the Crystallography Open Database"}, "values": {"refractive_index_at_long_wavelengths": 1.67, "electronic_permittivity": 2.79, "refractive_index_at_589_nm": 1.68, "refractive_index_at_589_nm_by_polarisation": {"at 29° from a": 1.67, "at 43° from c": 1.68, "at 39° from b": 1.7}, "birefringence_at_long_wavelengths": 0.032, "birefringence_at_589_nm": 0.033, "abbe_number": 66, "onset_of_direct_absorption_at_1_per_μm_eV": 5.96, "onset_above_band_gap_eV": 1.16, "onset_of_direct_absorption_at_10_per_μm_eV": 7.42, "direct_absorption_at_589_nm_per_μm": 0, "efficiency_of_an_ideal_solar_cell_0.5_μm_thick_by_direct_absorption_percent": 0.0}, "ground_state": {"method": "r²SCAN+U", "program": "dft", "energy_above_hull_meV_per_atom": 0, "magnetic_order": "ferrimagnetic", "kind_of_order_is_decided_in_this_method": false}, "notes_on_the_results": {"notes": ["Every transition is moved up by 1.11 eV, which makes the least direct gap 5.04 eV, as in HSE06. The band gap in HSE06 is 4.80 eV, and without phonons nothing is absorbed between the two.", "The transition across r²SCAN+U's least direct gap, at Γ, is forbidden or nearly so: its Kane energy 2|p|²/m is under 0.01 eV. The first transition at that point whose mean Kane energy is 1 eV or more lies 2.59 eV higher.", "Direct absorption that is under 1 per μm, but can still matter in a thick piece, begins at the least direct gap of 5.04 eV.", "Some polarisation reaches 1 per μm at 5.90 eV, and at 6.10 eV all of them do, a spread of 0.20 eV. The first polarisation lies at 22° from c and the last at 35° from b, 89° apart. In between, the strongest absorption falls back to 1.2 per μm, at 6.06 eV.", "The remaining notes are on the crystal's structure and ground state.", "The magnetic order is undecided, since the lowest states are too close to rank with confidence.", "The gap depends on the order: in r²SCAN+U and on the same k-points, another state, with opposed spins and no net moment, has a gap that is 0.19 eV wider."]}, "run_times": {"this_property": ["HSE06 single point with band energies (41 atoms, 12 k-points, bands at 6 k-points, spin-polarised): 62 s on 16 vCPUs (AMD EPYC).", "r²SCAN+U single point with independent-particle optics (41 atoms, 96 k-points, 24-point k-mesh for the optics, 285 bands, k·p interpolation between the k-points, spin-polarised): 2.6 min on 16 vCPUs (AMD EPYC).", "r²SCAN+U single point with independent-particle optics (41 atoms, 96 k-points, 1 k-point for the optics, 100 empty bands, spin-polarised): 2.6 min on 16 vCPUs (AMD EPYC).", "Together these used 1.7 vCPU-hours."]}}